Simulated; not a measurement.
{"subject": "Segregation of C as an interstitial to the coincidence interface of tetragonal MoSi2(110) with Ta-terminated WC-type TaN(0001)", "series": ["Guests as interstitials at the coincidence interface of tetragonal MoSi2(110) with Ta-terminated WC-type TaN(0001), in which the guest changes", "C as an interstitial at the interfaces of MoSi2 (C11b), in which the other material or the faces that meet changes"], "method": "Plane-wave PAW r²SCAN, at a cutoff of 510 eV, with no spin–orbit coupling, zero-point energy or entropy. The periodic cell has 135 sites and one guest for every 0.71 nm² of the interface, 9.0 Å from its images. Its size is fixed, and its second interface, whose atoms are held, is 13.6 Å away across the MoSi2. The learned potential PET-MAD proposed forms at the interface from 66 starts. r²SCAN relaxed 6 of those forms, mostly the likeliest to be lowest. The perfect crystal, in a cell of 81 sites, was searched likewise. Throughout, the perfect crystal included, the guest is an added atom. It may prefer another sort of site, which isn't compared here. A guest beside a vacancy wasn't tried, and a large one may lie lower there. Nor was it tried on the sites of the TaN or inside that, where it may lie lower. Relaxations ran to 0.015 eV/Å, looser than the program's default, on 6 k-points with a Gaussian smearing of 0.25 eV. Each energy is a single point on 34 k-points, at a smearing of 0.15 eV, with a search for lower electronic states, extrapolated to no smearing. In those the program solves a few k-points and interpolates to the rest, which isn't its default, and the search's trials take a coarser mesh. The other cells' meshes are about as dense. The other methods are such single points on r²SCAN's lowest structures, scaled to their own volume of MoSi2: PBEsol (480 eV, lengths × 0.9978) and RPBE (480 eV, lengths × 1.0101). Neighbours are an element's atoms up to 1.25 times as far as its nearest. A segregation energy is a form's energy less that of the guest's lowest form in the perfect crystal, so a negative one means that the interface binds it. The perfect crystal's two low forms were also relaxed in r²SCAN in a cell of 432 sites, where that method puts the other one lower. That changes its lowest energy by -0.12 eV in r²SCAN, -0.04 eV in PBEsol and -0.03 eV in RPBE, and the segregation energies count from there. Whether the guest would dissolve or precipitate isn't tested.", "known_errors": "In our tests on 6 cases at interfaces, twice the area moved the lowest segregation energy by 0.04 eV on average (8% of the mean size, and at most 0.11 eV), and the change in the work of separation by 0.07 eV on average (8% of the mean size, and at most 0.18 eV). Harder searches on other potentials found a form over 0.05 eV lower, in the bulk or at the interface, in none of 20 random cases, and on the faces in 4 of 20. None of those tests had a compound wire or SiO2. An added guest in a conducting compound has many forms. In MoSi2 and WSi2 a defect's energy can converge slowly with the cell's size. So a weak binding's sign may differ at a lower coverage. ", "lab_check": "Too few measurements could be compared to pass or fail our segregation energies at interfaces. Against the only one, a loosely measured enthalpy at Al's interface with Al₂O₃, r²SCAN bound the guest too weakly, by 57% of the measured size.", "clean_interface": {"method": "r²SCAN", "surface_cells_of_wire_and_partner": [4, 9], "angle_between_their_shortest_lattice_vectors_deg": 0.1, "wire_strain_percent": 0, "partner_principal_strains_percent": [2.8, 2.5], "wire_thickness_A": 13.6, "partner_thickness_A": 11.0, "wire_atoms_in_a_full_layer": 12, "wire_atoms_added_at_the_interface": 0, "wires_outer_layers": [{"atoms": 12, "spacing_from_the_partners_first_layer_A": 2.36}], "pairs_across_the_interface": {"Mo-N": {"shortest_A": 3.85}, "Mo-Ta": {"shortest_A": 2.56, "within_3.89_A": {"pairs_per_nm2": 24.0, "mean_A": 3.26}}, "Si-N": {"shortest_A": 3.72}, "Si-Ta": {"shortest_A": 2.53, "within_3.37_A": {"pairs_per_nm2": 25.4, "mean_A": 2.82}}}, "work_of_separation_J_m2": 4.58, "work_of_parting_one_layer_within_the_wire_J_m2": 3.77, "found_by": "learned potentials' searches over translations and the number of the wire's formula units, with the lowest forms relaxed in r²SCAN. The orientation and termination were chosen, and the interface was kept sharp."}, "in_the_perfect_crystal": [{"form": "interstitial", "r²SCAN": {"nearest_site_of_the_clean_cell_A": 1.62, "guest_to_neighbours_A": {"Si": [1.84, 1.84, 1.95], "Mo": [2.03, 2.19]}, "guest_Voronoi_volume_A3": 8.4, "largest_move_of_the_host_A": 0.23, "guest_Bader_charge_e": -2.57}}, {"form": "interstitial", "r²SCAN": {"nearest_site_of_the_clean_cell_A": 1.29, "guest_to_neighbours_A": {"Si": [1.7, 1.7], "Mo": [2.23, 2.23, 2.3, 2.3]}, "guest_Voronoi_volume_A3": 8.8, "largest_move_of_the_host_A": 0.42, "guest_Bader_charge_e": -2.6, "above_the_lowest_eV": 0.05}}], "at_the_interface": [{"form": "interstitial, 0.2 Å from the plane, towards the TaN", "such_places_per_nm2": 1.41, "r²SCAN": {"nearest_site_of_the_clean_cell_A": 1.79, "guest_to_neighbours_A": {"Si": [1.94], "Ta": [2.04, 2.12, 2.14], "Mo": [2.09]}, "guest_Voronoi_volume_A3": 10.1, "largest_move_of_the_host_A": 0.26, "guest_Bader_charge_e": -2.0, "segregation_energy_eV": -4.11}}, {"form": "interstitial, 0.2 Å from the plane", "such_places_per_nm2": 1.41, "r²SCAN": {"nearest_site_of_the_clean_cell_A": 1.41, "guest_to_neighbours_A": {"Si": [1.86, 1.93], "Ta": [2.18, 2.22, 2.37], "Mo": [2.38, 2.56]}, "guest_Voronoi_volume_A3": 9.7, "largest_move_of_the_host_A": 0.47, "guest_Bader_charge_e": -2.37, "segregation_energy_eV": -3.76}}, {"form": "interstitial, on the plane", "such_places_per_nm2": 1.41, "r²SCAN": {"nearest_site_of_the_clean_cell_A": 1.76, "guest_to_neighbours_A": {"Si": [1.93], "Ta": [2.02, 2.13, 2.14], "Mo": [2.03], "N": [2.63]}, "guest_Voronoi_volume_A3": 9.5, "largest_move_of_the_host_A": 0.28, "guest_Bader_charge_e": -2.0, "segregation_energy_eV": -3.65}}, {"form": "interstitial, on the plane", "such_places_per_nm2": 1.41, "r²SCAN": {"nearest_site_of_the_clean_cell_A": 1.67, "guest_to_neighbours_A": {"Si": [1.83, 2.24], "Ta": [2.06, 2.14, 2.15], "Mo": [2.17]}, "guest_Voronoi_volume_A3": 9.2, "largest_move_of_the_host_A": 0.22, "guest_Bader_charge_e": -2.17, "segregation_energy_eV": -3.62}}, {"form": "interstitial, on the plane", "such_places_per_nm2": 1.41, "r²SCAN": {"nearest_site_of_the_clean_cell_A": 1.54, "guest_to_neighbours_A": {"Si": [1.89, 2.17], "Ta": [2.11, 2.11, 2.12], "Mo": [2.18]}, "guest_Voronoi_volume_A3": 9.4, "largest_move_of_the_host_A": 0.4, "guest_Bader_charge_e": -2.17, "segregation_energy_eV": -3.55}}, {"form": "interstitial, on the plane", "such_places_per_nm2": 1.41, "r²SCAN": {"nearest_site_of_the_clean_cell_A": 1.8, "guest_to_neighbours_A": {"Si": [1.95], "Ta": [2.02, 2.12, 2.12], "Mo": [2.03], "N": [2.6]}, "guest_Voronoi_volume_A3": 9.5, "largest_move_of_the_host_A": 0.23, "guest_Bader_charge_e": -1.94, "segregation_energy_eV": -3.47}}], "lowest_form": {"segregation_energy_eV": {"r²SCAN": -4.11, "PBEsol": -3.94, "RPBE": -3.84}, "agreement": "The methods agree on the sign. In r²SCAN, PBEsol and RPBE the interface binds the guest. They span 0.27 eV, or 7% of the largest."}, "cohesion": {"method": "The cell is parted between its two materials by 13 Å of vacuum, with a dipole correction, and relaxed. The change in the work of separation is the guest's energy on the faces less that in its lowest form at the interface (Rice and Wang's measure), so a positive one strengthens it and a negative one embrittles it. This is ideal brittle parting, with no plasticity, and it matters only as far as the guest gathers there. r²SCAN relaxed 4 of the potential's forms on the faces. The two materials stay joined at the cell's second interface.", "lab_check": "This sort missed its lab check, of the sign of a guest's effect on adhesion. With the guest in the lowest form that counted on either face, r²SCAN (in some cases r²SCAN+rVV10) had the right sign in 12 of 13 cases where it lowers a measured adhesion, and in 6 of 11 where it raises one (3 of 11 before we found values on oxides' faces unsound, and stopped counting them). With the guest kept on the wire's face those were 9 of 13 and 9 of 11. Most of the measurements are loose, and a bare face can be far more reactive than a real one.", "doubts": ["Some of these results are doubtful; see the notes after them."], "with_the_guest_on_the_face_of_the_wire": {"form": "added, 0.9 Å beyond the outermost plane of the face of MoSi2", "r²SCAN": {"guest_to_neighbours_A": {"Si": [1.78, 1.78], "Mo": [2.38, 2.38]}, "largest_move_of_the_host_A": 0.27, "guest_Bader_charge_e": -2.28, "change_in_work_function_eV": 0.46, "segregation_energy_eV": -4.21}, "change_in_work_of_separation_eV_per_guest": {"r²SCAN": -0.11, "PBEsol": 0.13, "RPBE": -0.03}, "at_this_coverage": {"r²SCAN": {"J_m2": -0.02, "percent_of_the_clean_work": -0.5}}, "agreement": "The methods disagree on the sign. In r²SCAN it lowers the work of this parting, which may not be the easiest. In PBEsol it raises the work of this parting, which may not be the easiest. In RPBE the value is within 0.05 eV of zero. They span 0.24 eV, or 185% of the largest."}, "with_the_guest_on_the_face_of_the_other_material": {"form": "added, 1.1 Å beyond the outermost plane of the face of TaN", "r²SCAN": {"guest_to_neighbours_A": {"Ta": [2.05, 2.05, 2.06]}, "largest_move_of_the_host_A": 0.09, "guest_Bader_charge_e": -1.62, "change_in_work_function_eV": -0.11, "segregation_energy_eV": -5.32}, "change_in_work_of_separation_eV_per_guest": {"r²SCAN": -1.21, "PBEsol": -0.65, "RPBE": -1.03}, "at_this_coverage": {"r²SCAN": {"J_m2": -0.27, "percent_of_the_clean_work": -6.0}}, "agreement": "The methods agree on the sign. In r²SCAN, PBEsol and RPBE it lowers the work of this parting, which may not be the easiest. They span 0.56 eV, or 46% of the largest."}, "notes_on_the_results": {"doubts": ["A form on the faces that relaxed about 0.8 eV lower isn't counted, since in it the guest has sunk into the other material, or displaced one of its atoms.", "In r²SCAN, on the faces, the cell without the guest is magnetic, which may be an artefact.", "The clean MoSi2 parts more easily within itself, so this isn't where the joint would break, and its own atoms may also gain by staying on the other face."]}}, "structure": {"about": "The lowest form at the interface, relaxed in r²SCAN, in Å, from the guest outwards. The interface is normal to z.", "cell": [[9.035, 0.0, 0.0], [4.496, 7.837, 0.0], [-0.118, 0.205, 24.664]], "atoms": "C 0.00 0.00 0.00; Si -0.02 -1.17 -1.55; Ta 0.07 -1.81 0.93; Mo 0.02 1.46 -1.50; Ta -1.54 1.12 0.94; Ta 1.58 1.10 0.92; Si -2.33 0.03 -1.36; Si 2.41 0.03 -1.35; N -1.48 -0.76 2.46; N 1.54 -0.77 2.45; N 0.02 1.87 2.38; Ta -2.94 -1.60 1.04; Ta 2.99 -1.61 1.05; Mo -2.26 -2.52 -1.45; Si -2.13 2.72 -1.32; Mo 2.33 -2.54 -1.42; Si 2.19 2.74 -1.33; Ta 0.01 3.67 0.87; Mo 1.18 -0.56 -3.64; Si -1.10 0.75 -3.68; Si 0.01 -3.71 -1.27; Ta 0.03 -1.62 3.84; Ta -1.48 0.99 3.84; N 0.04 -3.41 2.51; Ta 1.53 0.99 3.84; Si -1.12 -1.88 -3.70; N -3.02 1.85 2.48; N 3.06 1.85 2.47; Si 1.16 2.06 -3.69; Si -4.47 -1.17 -1.13; Ta 4.55 0.86 1.10; Ta 3.09 3.59 1.00; Si 1.17 -3.17 -3.64; Mo 4.54 1.55 -1.40; Mo -3.36 -0.54 -3.67; Si 3.43 0.77 -3.62; N -2.97 -3.36 2.41; Mo -1.12 3.36 -3.70; Ta -2.98 -1.62 3.87; Ta 3.04 -1.63 3.88; N -4.49 -0.79 2.51; Ta 0.02 3.60 3.82; Si 3.43 -1.86 -3.65; N -1.47 -0.74 5.29; N 1.53 -0.74 5.29; N 0.02 1.86 5.27; Si -3.32 -3.15 -3.73; Mo 3.41 3.37 -3.67; Si 0.06 -1.22 -5.93; Ta 4.54 0.98 3.90; Si -4.47 -3.76 -1.66; Ta 3.03 3.59 3.85; Mo 0.03 1.38 -5.93; N 0.04 -3.35 5.29; Si -2.25 0.07 -5.91; Si 2.28 0.07 -5.93; N -2.98 1.87 5.31; N 3.03 1.86 5.29; Mo -2.22 -2.53 -5.94; Mo 2.30 -2.53 -5.92; Si -2.23 2.69 -5.94; Si 2.31 2.70 -5.92; Ta 0.04 -1.61 6.72; N -2.98 -3.36 5.27; Ta 1.54 1.00 6.71; Ta -1.47 1.00 6.73; N -4.49 -0.75 5.31; Ta 5.97 3.59 1.00; Si 5.66 2.06 -3.64; Si 0.03 -3.85 -5.91; N -5.99 -3.36 2.42; Ta -2.98 -1.60 6.70; Si -4.48 -1.22 -5.92; Ta 3.04 -1.61 6.75; Mo 4.55 1.38 -5.93; Ta 0.01 3.62 6.69; Ta 6.04 3.59 3.87; Ta 3.02 3.62 6.69; Ta 4.54 1.00 6.74; Si -1.08 0.72 -8.18; N -1.45 -0.72 8.13; Mo 1.16 -0.59 -8.19; N 0.04 1.88 8.13; N 1.54 -0.72 8.18; Si -4.49 -3.85 -5.94; Si -1.10 -1.92 -8.20; Si 1.16 2.01 -8.18; N -5.98 -3.36 5.29; N 0.04 -3.35 8.12; Si 1.17 -3.21 -8.17; Mo -3.35 -0.60 -8.18; N -2.97 1.89 8.14; N 3.04 1.90 8.12; Mo -1.10 3.32 -8.19; Si 3.43 0.72 -8.19; Si 3.41 -1.91 -8.17; N -3.02 -3.31 8.06; N -4.47 -0.72 8.16; Si -3.33 -3.21 -8.20; Mo 3.41 3.32 -8.20; Ta 0.05 -1.65 9.58; Ta 6.04 3.62 6.73; Ta 1.59 1.01 9.58; Ta -1.43 1.01 9.68; Ta -2.95 -1.57 9.53; Si 5.65 2.01 -8.20; Ta 0.01 3.60 9.52; Ta 3.06 -1.62 9.69; Si 0.03 -1.27 -10.45; Mo 0.04 1.36 -10.45; Ta 2.92 3.71 9.48; Si -2.26 0.02 -10.39; N -5.99 -3.35 8.16; Ta 4.58 1.09 9.58; Si 2.28 0.04 -10.46; Mo 2.28 -2.58 -10.43; Mo -2.21 -2.59 -10.47; Si -2.23 2.66 -10.46; Si 2.31 2.65 -10.50; Si 0.04 -3.89 -10.48; Si -4.46 -1.26 -10.39; Mo 4.55 1.33 -10.45; Ta 6.00 3.55 9.61; Mo 1.00 -0.41 11.98; Si -4.47 -3.88 -10.47; Si -1.30 -1.72 11.85; Si 0.98 2.23 11.86; Si 1.10 -2.95 11.88; Si -1.25 0.84 12.20; Si 3.27 0.80 11.88; Mo -3.51 -0.45 11.99; Si -3.41 2.10 11.87; Mo -1.23 3.52 11.97; Si -3.40 -3.07 11.74; Si 3.35 -1.75 12.20; Mo 3.41 3.41 11.97"}, "run_times": ["relaxations with the learned potential PET-MAD, which propose the guest's sites, 3 runs (81 to 135 atoms): 134 to 209 s each on 16 vCPUs (AMD EPYC).", "r²SCAN relaxation, 17 runs (81 to 136 atoms): 51 to 902 s each on 8 vCPUs (AMD EPYC, Intel Xeon).", "r²SCAN single point, with a search for lower electronic states, in the DFT code, 5 runs (81 to 82 atoms): 231 to 462 s each on 8 vCPUs (AMD EPYC).", "PBEsol stresses of the perfect crystal, for its lattice, in the DFT code (3 atoms): 20 s on 16 vCPUs (AMD EPYC).", "PBEsol single point, with a search for lower electronic states, in the DFT code, 4 runs (81 to 82 atoms): 141 to 208 s each on 8 vCPUs (AMD EPYC, Intel Xeon).", "RPBE stresses of the perfect crystal, for its lattice, in the DFT code (3 atoms): 19 s on 16 vCPUs (AMD EPYC).", "RPBE single point, with a search for lower electronic states, in the DFT code, 4 runs (81 to 82 atoms): 186 to 212 s each on 8 vCPUs (AMD EPYC, Intel Xeon).", "r²SCAN single point, with a search for lower electronic states, in the DFT code (135 atoms): 815 s on 16 vCPUs (AMD EPYC).", "r²SCAN single point, with a search for lower electronic states, in the DFT code, 9 runs (135 to 136 atoms): 42 to 166 s each on one H200.", "PBEsol single point, with a search for lower electronic states, in the DFT code, 5 runs (135 to 136 atoms): 23 to 97 s each on one H200.", "RPBE single point, with a search for lower electronic states, in the DFT code, 5 runs (135 to 136 atoms): 25 to 85 s each on one H200.", "r²SCAN relaxation, in which at least one calculation stopped for want of memory, 4 runs: 599 to 913 s each on 8 vCPUs (AMD EPYC, Intel Xeon).", "r²SCAN relaxation, 3 runs (135 to 136 atoms): 16 to 17 s each on one H200.", "r²SCAN relaxation (136 atoms): 471 s on 16 vCPUs (AMD EPYC).", "rev-vdW-DF2 stresses of the perfect crystal, for its lattice, in the DFT code (3 atoms): 36 s on 16 vCPUs (Intel Xeon).", "rev-vdW-DF2 single point, with a search for lower electronic states, in the DFT code, 2 runs (81 to 82 atoms): 119 to 213 s each on 8 vCPUs (AMD EPYC, Intel Xeon).", "r²SCAN relaxation, 2 runs (433 atoms): 17 to 21 s each on one H100.", "r²SCAN single point, with a search for lower electronic states, in the DFT code, 3 runs (432 to 433 atoms): 51 to 92 s each on one H100.", "PBEsol single point, with a search for lower electronic states, in the DFT code, 3 runs (432 to 433 atoms): 25 to 34 s each on one H100.", "RPBE single point, with a search for lower electronic states, in the DFT code, 3 runs (432 to 433 atoms): 22 to 35 s each on one H100.", "rev-vdW-DF2 single point, with a search for lower electronic states, in the DFT code, 3 runs (432 to 433 atoms): 28 to 34 s each on one H100."]}